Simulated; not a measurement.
{"film": "amorphous In–Ga oxide (In:Ga = 1:1)", "defect": "an oxygen vacancy", "method": "Plane-wave PAW DFT in VASP 6.6.1, with the potentials In_d, Ga_d_GW, Zn, O and H, at 450 eV, in a periodic amorphous cell of about 72 metal atoms, made self-consistent at the one k-point (¼, ¼, ¼). Each run begins with a rough one in PBEsol, which in a charged cell gives a BRMIX warning, as it starts from neutral atoms. Every run is a single point at a structure that r²SCAN relaxed in our DFT code, in a cell that a learned potential had quenched. A defect's structure is a minimum from a search about one site. It needn't be the lowest there, nor its charge the stable one. The cell has one defect for about 100 O, and a uniform background cancels any charge. Its O are matched to the perfect film's by the least movement, which also names any vacant site, and a distance from the defect is from the nearest of that site and its H. r²SCAN and LAK are meta-GGAs, and HSE06 is a screened hybrid. A quadrupole coupling, as NMR sees it, is C_Q = eQV_zz/h, where V_zz is the largest principal value in size of the electric field gradient at the nucleus, with the atoms at rest and no spin. η is that tensor's asymmetry, from 0 to 1, and near 1 the sign of C_Q means little. Q is 2.85783 for ²H, −25.58 for ¹⁷O, 772 for ¹¹⁵In, 107 for ⁷¹Ga and 122 for ⁶⁷Zn, in mb (Pyykkö, Mol. Phys. 116, 1328, 2018), the last good to 8%. The cores are frozen, so their polarisation is left out. The atoms described are any H, any hydroxyl's O, the nearest metal to any H on metal and, where electrons are trapped, the nearby metal or pair of metals whose spheres gain most s electrons in r²SCAN. Beside an H, those must also match the metals that hold the electrons in our DFT code. If that leaves no O or no metal, the most changed one is added, which is that within 4 Å whose 1s level the defect moves most, up or down. In, Ga and Zn count as bonded to O within 2.65, 2.35 and 2.5 Å, and to H within 2.45, 2.2 and 2.25, and H to O within 1.3.", "film's_making": "The film is modelled by 8 cubic, periodic and stoichiometric cells of 180 atoms, with no surface and no hydrogen of their own. A learned potential cooled each from a melt, at 10 K/ps from 1,900 to 700 K, at no pressure. r²SCAN relaxed the cells to zero pressure, though a cube keeps a shear stress of about 1 GPa, and aged them: it put a vacancy (neutral, and +2) or a proton at each O, or a hydride beside each metal atom, relaxed, undid that and relaxed again, and kept any form that was over 0.04 eV lower with no O–O or metal–metal bond. A wider search can still find lower ones. A sputtered or ALD film isn't made so, and its structure may differ.", "known_errors": "Against PySCF's r²SCAN with all electrons in 11 small molecules, the gradients at In, Ga and Zn were on average 10 to 12% too small with the usual potentials, and 2 to 4% with semicore ones, which free the next s and p shells. With either they were about 4% too small at O, and 3% too large at H. In four cells of amorphous InGaZnO₄, semicore potentials raised In's by 10%, Ga's by 9% and Zn's by 4%. No value here is corrected for that. In five defects' cells with the usual potentials, a cutoff of 600 eV or four k-points moved an element's in r²SCAN by under 1% on average. No larger cell was tried, and no second code has repeated a film.", "lab_check": "Against seven measured couplings of Zn, Ga and O in crystalline oxides and hydroxides, r²SCAN's median miss was 20%, which misses our bar of 15%, LAK's 20% and HSE06's 18%. r²SCAN's were 20 to 26% too small at three Ga, 43% at the one Zn, and up to 17% too large at three O. With semicore potentials, which we tried afterwards, its median miss was 18%. We found none at In or H, or in a film.", "series": "Quadrupole couplings: oxygen vacancies in amorphous In–Ga oxide (In:Ga = 1:1)", "cell": {"name": "cell 2, site 170", "atoms_with_no_defect": "In36 Ga36 O108", "side_Å": 13.21, "film's_density_g/cm³": 6.02}, "charge": "0", "metals_about_the_vacant_site_in_the_perfect_film": "In2Ga", "atoms_within_4_Å_of_the_defect_or_described_below,_by_their_numbers_in_this_cell,_xyz_in_Å": "the vacant site: 0.00 0.00 0.00; Ga 70: 0.05 -0.78 1.30; In 11: 1.60 0.38 -0.46; O 89: 0.55 1.71 -1.78; O 149: -1.25 0.14 2.22; O 134: -2.69 -0.37 -0.05; In 30: -2.13 1.44 0.88; O 146: -0.88 -2.44 1.12; O 140: -0.66 2.82 0.60; O 78: -0.59 -0.90 -2.93; Ga 66: -0.68 0.93 -2.93; O 107: 1.27 -0.84 2.78; Ga 45: 0.95 -1.86 -2.47; O 106: 2.40 -0.81 -2.13; O 116: 2.64 -1.97 0.50; Ga 36: -2.71 -1.99 0.79; O 81: 0.64 -3.26 -1.36; O 117: -2.40 1.45 -2.26; O 173: 3.29 1.53 0.05; In 5: -0.04 3.65 -1.22", "nuclei": [{"nucleus": "¹⁷O of atom 107", "is": "the most changed O within 4 Å", "neighbours_(and_how_many_O_each_metal_has)": "Ga at 1.87 Å (4 O), Ga at 1.88 Å (4 O), Ga at 1.91 Å (3 O)", "from_the_defect_Å": 3.16, "in_the_perfect_film": "Ga at 1.85 Å (4 O), Ga at 1.91 Å (4 O), Ga at 1.91 Å (4 O)", "moved_from_there_Å": 0.16, "in_the_perfect_film_in_r²SCAN": {"C_Q_MHz": 5.94, "η": 0.21}, "C_Q_MHz": {"r²SCAN": 5.04, "LAK": 4.68, "HSE06": 5.3}, "η": {"r²SCAN": 0.63, "LAK": 0.66, "HSE06": 0.62}}, {"nucleus": "¹¹⁵In of atom 11", "is": "a metal with a share of the trapped electrons", "neighbours": "O at 2.11, 2.15 and 2.20 Å; nearest metal Ga at 2.62 Å", "from_the_defect_Å": 1.71, "in_the_perfect_film": "O at 2.05, 2.06, 2.13, 2.17 and 2.20 Å; nearest metal Ga at 3.07 Å", "moved_from_there_Å": 0.34, "s_electrons_gained_in_r²SCAN": 0.14, "in_the_perfect_film_in_r²SCAN": {"C_Q_MHz": -144, "η": 0.61}, "C_Q_MHz": {"r²SCAN": -286, "LAK": -299, "HSE06": -306}, "η": {"r²SCAN": 0.33, "LAK": 0.31, "HSE06": 0.31}}, {"nucleus": "⁷¹Ga of atom 70", "is": "a metal with a share of the trapped electrons", "neighbours": "O at 1.84, 1.91 and 1.92 Å; nearest metal In at 2.62 Å", "from_the_defect_Å": 1.52, "in_the_perfect_film": "O at 1.81, 1.85, 1.85 and 1.86 Å; nearest metal Ga at 2.85 Å", "moved_from_there_Å": 0.45, "s_electrons_gained_in_r²SCAN": 0.07, "in_the_perfect_film_in_r²SCAN": {"C_Q_MHz": 11.2, "η": 0.23}, "C_Q_MHz": {"r²SCAN": -17.4, "LAK": -19.0, "HSE06": -18.0}, "η": {"r²SCAN": 0.3, "LAK": 0.26, "HSE06": 0.29}}], "other_atoms_within_4_Å": {"columns": "the atom (and its neighbours), its distance from the defect in Å, C_Q in MHz in the perfect film in r²SCAN, the same here in r²SCAN, LAK and HSE06, and η here in r²SCAN", "rows": ["O 89 (In2Ga) 2.53 5.48 5.84 5.46 6.08 0.11", "O 149 (In2Ga, was In2Ga2) 2.55 -2.04 4.19 3.90 4.43 0.79", "O 134 (In2Ga) 2.72 -4.58 -4.97 -4.75 -5.12 0.95", "In 30 (5 O, was 6 O) 2.72 -349 336 332 351 0.44", "O 146 (InGa2, was In2Ga2) 2.83 4.36 4.47 4.16 4.66 0.09", "O 140 (In2Ga) 2.95 5.91 5.36 4.96 5.64 0.08", "O 78 (InGa2) 3.12 4.93 4.70 4.35 4.92 0.31", "Ga 66 (4 O) 3.14 18.0 11.3 11.5 11.8 0.52", "Ga 45 (4 O) 3.23 21.4 20.3 20.3 21.1 0.47", "O 106 (In3Ga, was In2Ga) 3.31 4.89 4.19 3.95 4.38 0.45", "O 116 (In2Ga) 3.33 4.81 -2.88 -2.72 -3.05 0.60", "Ga 36 (4 O, was 5 O) 3.46 -23.3 -16.5 -16.5 -17.3 0.47", "O 81 (In2Ga) 3.59 5.23 4.41 4.13 4.59 0.45", "O 117 (InGa2) 3.60 4.17 4.73 4.33 5.01 0.12", "O 173 (In2Ga) 3.63 5.77 6.13 5.69 6.40 0.48", "In 5 (5 O) 3.85 185 -188 -184 -199 0.85"]}, "run_times": ["r²SCAN ground state, with core levels and field gradients, in VASP, 2 runs (179 to 180 atoms): 407 to 685 s each on 16 vCPUs (AMD EPYC).", "LAK ground state, with core levels and field gradients, in VASP (179 atoms): 742 s on 16 vCPUs (Intel Xeon).", "HSE06 ground state, with core levels and field gradients, in VASP (179 atoms): 2,814 s on 16 vCPUs (Intel Xeon)."]}